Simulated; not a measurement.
{"formula": "Tl2Zn(H2P2O7)2·2H2O", "space_group": "P-1", "property": "relaxed structure and formation energy", "method": {"name": "r²SCAN", "program": "our DFT code", "known_error": "On oxides and halides in our tests, it missed measured formation enthalpies by 0.07 eV per atom and volumes by 1% on average. Its competing phases and elements may have used any of our builds. Put on one zero, their energies agreed within 0.13 meV per atom in nine of ten, but about one magnetic run in fifty ended in another state."}, "notes": ["The values with spin–orbit coupling rest on a further run, with no atom moved. All the others leave it out. In our tests on six compounds, our DFT code and VASP differed by 0.01 eV per atom on average in the coupling's effect on the formation energy.", "The hull is built from a list of measured and predicted phases of these elements, in the same method. Most of those were relaxed by a learned potential and then loosely by DFT, which in a few left the potential's cell as it was.", "Without spin–orbit coupling, which lowers free atoms of Tl, Pb, Bi and Po, the cohesive energy is too high.", "The formation energy leaves out zero-point energy, which matters with so much hydrogen.", "A label such as H1 counts that element's sites, in the structure's order.", "Our list of phases has no other structure of this formula, so none was compared.", "The gap in r²SCAN is typically 20 to 30% too narrow, by our tests.", "With spin–orbit coupling a gap in r²SCAN is usually too narrow, so it needn't be nearer the real one than the gap without."], "values": {"formation_energy_eV_per_atom": -1.721, "energy_above_hull_meV_per_atom": 0, "cohesive_energy_eV_per_atom": 4.41, "band_gap_eV": 5.52, "gap_is_direct": false, "least_direct_gap_eV": 5.58, "density_g_per_cm3": 3.87, "volume_Å3_per_atom": 11.93, "magnetic_order": "none", "formation_energy_with_spin_orbit_eV_per_atom": -1.708, "band_gap_with_spin_orbit_eV": 5.19, "least_direct_gap_with_spin_orbit_eV": 5.24, "dimensions_of_bonding": 3, "is_polar": false, "nearest_neighbours_Å": {"H–O": 0.98, "P–O": 1.5, "Zn–O": 2.07, "Tl–O": 2.81}, "neighbours": {"Tl": "7 O at 2.81 to 3.20 Å [2 more O at 3.42 to 3.44 Å]", "Zn": "6 O (2 at 2.07, 2 at 2.09 and 2 at 2.12 Å) [ZnO₆ octahedron, angles 87 to 93°]", "H1 and H2": "1 O at 0.98 Å, facing 1 O at 1.75 to 1.78 Å (O–H···O 174°)", "H3 and H4": "1 O at 1.02 to 1.03 Å, facing 1 O at 1.49 Å (O–H···O 175°)", "P1 and P2": "4 O at 1.50 to 1.62 Å", "O1": "2 H at 0.98 Å (107° apart), 1 Zn at 2.12 Å and 1 Tl at 3.02 Å (Zn–O–Tl 90°)", "O2": "2 P at 1.61 and 1.62 Å (128° apart)", "O3": "1 P at 1.51 Å, 1 Zn at 2.07 Å (P–O–Zn 134°) and 2 Tl at 2.81 and 3.20 Å", "O4": "1 H at 1.49 Å (bonded to another atom) and 1 P at 1.50 Å", "O5 and O8": "1 H at 1.02 to 1.03 Å, 1 P at 1.56 to 1.57 Å and 1 Tl at 2.91 to 2.96 Å (P–O–Tl 121 to 151°)", "O6": "1 H at 1.49 Å (bonded to another atom), 1 P at 1.51 Å and 1 Tl at 3.15 Å (P–O–Tl 120°)", "O7": "1 P at 1.50 Å, 1 Zn at 2.09 Å (P–O–Zn 129°) and 1 Tl at 2.99 Å"}, "shortest_distances_of_other_pairs_Å": {"Tl–Zn": 3.68}, "lowest_mixture_of_other_formulas": [{"formula": "TlH5P2O8", "space_group": "C2/c", "share_of_atoms": 0.516, "formation_energy_eV_per_atom": -1.644, "structure_is_from": "the Materials Project"}, {"formula": "Tl2Zn3(P2O7)2", "space_group": "P2_1", "share_of_atoms": 0.185, "formation_energy_eV_per_atom": -2.094, "structure_is_by_analogy": true}, {"formula": "Zn(H2PO4)2·2H2O", "space_group": "P2_1/c", "share_of_atoms": 0.169, "formation_energy_eV_per_atom": -1.572, "structure_is_from": "the Materials Project"}, {"formula": "TlH2PO4", "space_group": "P2_1/c", "share_of_atoms": 0.129, "formation_energy_eV_per_atom": -1.667, "structure_is_from": "the Materials Project"}], "energy_above_that_mixture_meV_per_atom": -3}, "structure": {"cell": {"a": 6.94, "b": 7.408, "c": 7.652, "alpha": 81.05, "beta": 72.29, "gamma": 85.02}, "sites": [["Tl", "2i", 0.3945, 0.7758, 0.1995], ["Zn", "1a", 0, 0, 0], ["H", "2i", 0.1223, 0.1839, 0.6484], ["H", "2i", 0.1108, 0.3203, 0.7909], ["H", "2i", 0.2369, 0.4587, 0.0387], ["H", "2i", 0.4375, 0.2331, 0.4189], ["P", "2i", 0.163, 0.2288, 0.2602], ["P", "2i", 0.2521, 0.6944, 0.7456], ["O", "2i", 0.0497, 0.2122, 0.7735], ["O", "2i", 0.0755, 0.7376, 0.6457], ["O", "2i", 0.1937, 0.1078, 0.1118], ["O", "2i", 0.247, 0.1558, 0.4175], ["O", "2i", 0.2506, 0.4206, 0.1697], ["O", "2i", 0.2276, 0.5007, 0.8441], ["O", "2i", 0.2466, 0.8384, 0.8656], ["O", "2i", 0.4398, 0.7072, 0.5704]], "relaxed_in": "r²SCAN", "before_relaxation": {"source": "a calculated one from the Materials Project", "space_group": "P-1", "cell": {"a": 7.064, "b": 7.391, "c": 7.792, "alpha": 82.13, "beta": 71.03, "gamma": 88.77}, "sites": [["Tl", "2i", 0.4152, 0.7906, 0.2016], ["Zn", "1a", 0, 0, 0], ["H", "2i", 0.0993, 0.2119, 0.6696], ["H", "2i", 0.1154, 0.3422, 0.8131], ["H", "2i", 0.2383, 0.4716, 0.0476], ["H", "2i", 0.404, 0.2366, 0.4325], ["P", "2i", 0.1385, 0.2398, 0.2759], ["P", "2i", 0.2719, 0.7115, 0.7393], ["O", "2i", 0.045, 0.2323, 0.7999], ["O", "2i", 0.0989, 0.7271, 0.6414], ["O", "2i", 0.176, 0.106, 0.137], ["O", "2i", 0.2038, 0.182, 0.4419], ["O", "2i", 0.242, 0.4307, 0.1794], ["O", "2i", 0.2465, 0.5221, 0.8516], ["O", "2i", 0.2654, 0.8717, 0.843], ["O", "2i", 0.4581, 0.723, 0.5597]]}}, "notes_on_the_results": {"notes": ["DFT reaches this structure both by itself and after a learned potential has taken the relaxation's first steps. No distortion of lower symmetry was looked for, except any that an order of spins or orbitals brings, so the crystal may be unstable against one.", "Through its 7 O, Tl shares a face with 1 Zn, an edge with 1 Tl, and corners with 1 Zn and 6 P. Through its 6 O, Zn shares faces with 2 Tl, and corners with 2 Tl and 4 P. Through its 4 O, each P shares corners with 3 Tl, 1 Zn and 1 P (P–O–P 128°).", "The formation energy is relative to hcp Tl, hcp Zn, H₂ molecules, black P (measured enthalpies usually start from red P or else from white P, which lies higher) and O₂ molecules.", "The relaxed crystal is itself among the listed phases, one from the Materials Project, and the Materials Project or the COD lists a sample in its space group.", "No moments survive from a start with parallel spins.", "The band gap is indirect, from a point near k = (−0.33, 0.47, 0.07) to a point near k = (−0.01, 0.42, 0.45). The least direct gap lies at a point near k = (0, 0.4, 0.4). Here k is in the reciprocal axes of the conventional cell."]}, "run_times": {"relaxation_and_ground_state": ["The learned potential PET-MAD, first guess at the structure, which DFT may not use (31 atoms): 22 s on 4 vCPUs (AMD EPYC).", "Our DFT code, r²SCAN single point, 3 runs (31 atoms): from 6 s (3×3×3 k-mesh) to 12 s (36 k-points, spin-polarised) on 16 vCPUs (AMD EPYC), summing to 29 s.", "Our DFT code, r²SCAN relaxation, 4 runs (31 atoms): from 14 s (18 k-points, 9 steps) to 24 s (36 k-points, 11 steps) on 16 vCPUs (AMD EPYC), summing to 75 s.", "Our DFT code, r²SCAN single point with band energies, 3 runs (31 atoms, 36 k-points): from 11 s (bands at 15 k-points) to 24 s (bands at 126 k-points) on 16 vCPUs (AMD EPYC), summing to 49 s.", "Our DFT code, r²SCAN+SOC single point with band energies, 2 runs (31 atoms, 3×3×3 k-mesh): 24 s (bands at 15 k-points) and 25 s (with a search for the band edges over many further k-points) on 16 vCPUs (AMD EPYC).", "Together these used 55 vCPU-minutes."]}}